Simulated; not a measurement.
{"title": "On fluorinated β-Ga₂O₃(010), with 11.6 F per nm², one Ga atom takes 1 NH₃", "sort": "ligand addition", "process": "A model of a step in thermal atomic layer etching. Materials and reagents are varied systematically, so this pair needn't be a known or workable etch.", "surface": "fluorinated β-Ga₂O₃(010), with 11.6 F per nm². The reacting atom is one of the top Ga atoms, chosen for its bonds to F. It starts with 3 F and 2 O as neighbours, of which no F is terminal.", "notation": "Each energy is that of its equation's right side less the left, so it's negative where energy is released. What isn't in square brackets is a gas.", "series": [{"series": "On fluorides and fluorinated surfaces, a metal atom takes 1 NH₃", "what_changes": "the surface", "here": "fluorinated β-Ga₂O₃(010), with 11.6 F per nm²"}, {"series": "On fluorinated β-Ga₂O₃(010), with 11.6 F per nm², one Ga atom takes 1 of a neutral base", "what_changes": "the ligand", "here": "NH₃"}, {"series": "On fluorinated β-Ga₂O₃(010), with 11.6 F per nm², one Ga atom takes one NH₃ after another", "what_changes": "their number", "here": 1}], "method": {"slab": "The slab was cut from the bulk crystal, with 6 planes, of which the lowest 2 are held. Some of the top layer's O were each exchanged for two F, at places that were sought with the learned potential PET-MAD and ranked in r²SCAN+rVV10. Its back has the same ending, which is held too. For this record DFT relaxed all but the 48 held atoms of the slab's 136 (Ga₄₈O₅₆F₃₂), in a periodic cell of 11.59 by 12.21 Å at 104° (1.37 nm²) that is 30 Å high.", "dft": "Plane-wave PAW DFT in our DFT code, with a cutoff of 570 eV (around which the plane waves fade out), the Γ point alone, Gaussian smearing of 0.02 eV and a dipole correction. Each gas is one molecule in a box, at the same cutoff. Structures were converged on r²SCAN+rVV10's own forces, to 0.03 eV/Å unless a doubt says otherwise, by our optimiser, in which a learned potential only chooses the next point. Each energy is then a single point with a search for lower electronic states, magnetic ones included. The values in HSE06-D3(BJ), rev-vdW-DF2, RPBE and ωB97M-V are such single points on r²SCAN+rVV10's structures, and not those methods' own minima or saddles. RPBE has no dispersion term, so can put a state that dispersion binds, as it does a large adsorbed molecule, far too high.", "search": "Each changed surface was searched with the potential PET-MAD-S 1.6, learned from r²SCAN without spin, with D3(BJ) added, in 144 to 624 relaxations from random starts, short hot dynamics, ligands placed anew and hops of anions. Only forms in which every ligand is whole and bonded to the reacting atom, and no other metal atom has moved by over 1.6 Å, were counted. Those counts include a deeper search, from new starts and with more moves of anions, for the surface without its Ga atom and 3 F. The vacancy was also searched without the limit on moves. Molecules' shapes and spins were searched with the learned potential OrbMol-v2. DFT relaxed the lowest one or few of each, and its own lowest is given. A lower form may exist."}, "known_errors": ["This sort of step hasn't been checked against measurements on surfaces.", "A search with twice the effort and another seed led DFT to a form of one of the changed surfaces over 0.1 eV lower in 11 of 46 repeated cases (by up to 1.33 eV). Those repeats were made without any deeper search. On halides, slabs with 1.5 to 2.1 times the atoms changed 12 cases' energies by 0.076 eV on average (2.1% of their mean size), and by at most 0.22. VASP, on the same structures and where it found the same total moments, changed 26 cases' energies by 0.035 eV on average (1.3% of their mean size), and by at most 0.18. A finer k-mesh changed 24 cases' energies by 0.007 eV on average (0.2% of their mean size), and by at most 0.08.", "With two or more ligands on the atom, one search alone can miss a far lower form. ", "Molecules and crystals passed our check of the changes between like cases, against measured or tabulated enthalpies, which include the vibrations that these energies lack. r²SCAN+rVV10's mean errors, with their shares of the enthalpies' mean size, were 0.17 eV (5%) for 19 sublimations of halides, 0.10 eV (9%) for 13 gaseous dimers and adducts, 0.31 eV (33%) for 9 gas reactions that each exchange two to four F for Cl (half of it from InF₃ alone) and 0.33 eV (35%) for 4 reactions that form gaseous acetylacetonates. In the first two groups its values mostly lie above the enthalpies. On r²SCAN+rVV10's structures the four shares were 4, 8, 50 and 52% in HSE06-D3(BJ); 11, 10, 39 and 46% in rev-vdW-DF2; 43, 42, 41 and 53% in RPBE; 4, 5, 35 and 24% in ωB97M-V.", "Energies are electronic ones, extrapolated to no smearing, with no zero-point, thermal or entropy terms and no spin–orbit coupling. They hold for this slab and coverage, and the slab's size wasn't varied for this case.", "These are differences between minima. No barrier was calculated, nor any decomposition of the ligands, and each gas is the one written molecule, though some would condense or form larger ones."], "values": [{"quantity": "energy to take up the last ligand", "definition": "[the starting surface] + NH₃ → [the surface with 1 NH₃ on its Ga atom]", "eV": {"r²SCAN+rVV10": -2.2, "HSE06-D3(BJ)": -2.16, "rev-vdW-DF2": -1.98, "RPBE": -1.46, "ωB97M-V": -2.12}, "agreement": "The 4 methods with dispersion agree on the sign, and span 0.22 eV, or 10% of r²SCAN+rVV10's value. RPBE, without dispersion, has the same sign as r²SCAN+rVV10."}, {"quantity": "energy for the atom to leave with its ligands", "definition": "[the surface with 1 NH₃ on its Ga atom] → [the surface without its Ga atom and 3 F] + GaF₃(NH₃)", "eV": {"r²SCAN+rVV10": 5.44, "HSE06-D3(BJ)": 4.86, "rev-vdW-DF2": 4.42, "RPBE": 2.37, "ωB97M-V": 5.36}, "agreement": "The 4 methods with dispersion agree on the sign, and span 1.02 eV, or 19% of r²SCAN+rVV10's value. RPBE, without dispersion, has the same sign as r²SCAN+rVV10."}, {"quantity": "energy for the atom to leave as its plain halide", "definition": "[the starting surface] → [the surface without its Ga atom and 3 F] + GaF₃", "eV": {"r²SCAN+rVV10": 4.97, "HSE06-D3(BJ)": 4.35, "rev-vdW-DF2": 3.98, "RPBE": 2.21, "ωB97M-V": 4.9}, "agreement": "The 4 methods with dispersion agree on the sign, and span 0.99 eV, or 20% of r²SCAN+rVV10's value. RPBE, without dispersion, has the same sign as r²SCAN+rVV10."}, {"quantity": "energy of the whole removal from this site", "definition": "[the starting surface] + NH₃ → [the surface without its Ga atom and 3 F] + GaF₃(NH₃)", "eV": {"r²SCAN+rVV10": 3.24, "HSE06-D3(BJ)": 2.7, "rev-vdW-DF2": 2.44, "RPBE": 0.91, "ωB97M-V": 3.24}, "agreement": "The 4 methods with dispersion agree on the sign, and span 0.80 eV, or 25% of r²SCAN+rVV10's value. RPBE, without dispersion, has the same sign as r²SCAN+rVV10."}, {"quantity": "energy of the vacancy's healing", "definition": "[the surface without its Ga atom and 3 F] → [the surface without its Ga atom and 3 F, with its other metal atoms free to change sites]", "eV": {"r²SCAN+rVV10": -1.22, "HSE06-D3(BJ)": -1.05, "rev-vdW-DF2": -0.94, "RPBE": -0.64, "ωB97M-V": -1.12}, "agreement": "The 4 methods with dispersion agree on the sign, and span 0.28 eV, or 23% of r²SCAN+rVV10's value. RPBE, without dispersion, has the same sign as r²SCAN+rVV10."}], "notes": ["The energies of leaving and removal are to the vacancy at the atom's own site. Adding the energy of healing gives them once its neighbours have moved."], "states": {"about": "All of these are r²SCAN+rVV10's, unless a key names another method. An atom's number is its place in the cell, and a bonded neighbour is any atom within about 1.3 times the sum of the covalent radii. A slab's gap and edges are those of the whole thin slab at its k-points, surface states and underside included, so they aren't the material's own. Where a molecule has no bound empty level, its LUMO is a state of its box. The dipole is the whole cell's, and is positive where its positive end is on top. Numbers differ from state to state. Positions are those of the reacting atom, its ligands and their bonded neighbours, or of the atoms around a vacancy, with the vacuum along +z.", "each": [{"state": "the starting surface", "formula": "Ga₄₈O₅₆F₃₂", "bonded_neighbours_Å": {"Ga125": "O102 1.85, O116 1.87, F109 1.93, F131 1.94, F129 1.98"}, "bonds_that_tie_it_to_the_surface_Å": {"Ga125": [1.85, 1.87, 1.93, 1.94, 1.98]}, "bader_charges_e": {"Ga125": 2.11}, "gap_eV": {"r²SCAN+rVV10": 3.34, "HSE06-D3(BJ)": 4.58}, "band_edges_from_the_vacuum_eV": {"r²SCAN+rVV10": {"highest_filled": -8.92, "lowest_empty": -5.59}, "HSE06-D3(BJ)": {"highest_filled": -9.83, "lowest_empty": -5.24}}, "dipole_e_Å": 0.0, "positions_Å": "O102 4.33 -0.01 13.62; F109 5.69 2.14 14.81; O116 2.88 2.11 14.84; Ga125 4.26 0.91 15.23; F129 5.79 0.00 16.08; F131 2.89 0.00 16.27"}, {"state": "the surface with 1 NH₃ on its Ga atom", "formula": "Ga₄₈NH₃O₅₆F₃₂", "other_starts_relaxed_by_dft_lie_higher_by_eV": [0.0, 0.0], "bonded_neighbours_Å": {"Ga125": "O116 1.85, O102 1.88, N137 1.97, F109 2.00, F131 2.00"}, "bonds_that_tie_it_to_the_surface_Å": {"Ga125": [1.85, 1.88, 2.0, 2.0]}, "ligands'_bonds_to_metal_atoms_Å": ["NH₃: N137–Ga125 1.97"], "rise_from_its_starting_place_Å": 0.13, "bader_charges_e": {"Ga125": 2.03, "N137": -1.17, "sum over the ligands": 0.23}, "gap_eV": {"r²SCAN+rVV10": 3.4, "HSE06-D3(BJ)": 4.65}, "band_edges_from_the_vacuum_eV": {"r²SCAN+rVV10": {"highest_filled": -8.22, "lowest_empty": -4.82}, "HSE06-D3(BJ)": {"highest_filled": -9.13, "lowest_empty": -4.48}}, "dipole_e_Å": 0.52, "positions_Å": "O102 4.33 0.06 13.77; F109 5.75 2.09 14.83; O116 2.75 2.18 14.87; Ga125 4.13 1.05 15.36; F131 2.72 -0.02 16.29; N137 4.60 1.64 17.18; H138 4.41 2.65 17.21; H139 5.58 1.44 17.35; H140 4.04 1.16 17.87"}, {"state": "NH₃", "formula": "NH₃", "bader_charges_e": {"N1": -1.05}}, {"state": "the surface without its Ga atom and 3 F", "formula": "Ga₄₇O₅₆F₂₉", "other_starts_relaxed_by_dft_lie_higher_by_eV": [0.31], "bonded_neighbours_Å": {"Ga125": "F129 1.74, O103 1.90, O102 1.94, O115 1.96, O113 2.07", "O115": "Ga117 1.78, Ga99 1.89, Ga125 1.96", "O102": "Ga81 1.84, Ga98 1.87, Ga125 1.94", "Ga117": "F131 1.72, F110 1.94, O115 1.78, O90 1.88", "F129": "Ga125 1.74", "F127": "Ga124 1.72", "Ga97": "O112 1.91, O101 1.92, O85 1.93, O105 2.07, O73 2.13, F110 1.94", "Ga124": "F127 1.72, F109 1.87, O114 1.83, O101 1.87"}, "gap_eV": {"r²SCAN+rVV10": 3.19, "HSE06-D3(BJ)": 4.46}, "dipole_e_Å": -0.48, "positions_Å": "Ga97 4.27 13.74 13.60; O102 1.35 11.76 13.66; O115 -0.17 13.72 14.86; Ga117 1.11 14.94 15.05; Ga124 4.48 10.82 15.21; Ga125 -0.06 11.77 14.98; F127 4.19 11.77 16.62; F129 -0.16 11.69 16.72"}, {"state": "GaF₃(NH₃)", "formula": "GaNH₃F₃", "bonded_neighbours_Å": {"Ga1": "F4 1.75, F2 1.75, F3 1.75, N5 2.04"}, "bader_charges_e": {"Ga1": 2.06, "F2": -0.74, "F3": -0.74, "F4": -0.74, "N5": -1.13}, "homo_lumo_gap_eV": {"r²SCAN+rVV10": 7.44, "HSE06-D3(BJ)": 8.43}, "positions_Å": "Ga1 7.87 8.64 7.91; F2 8.78 9.00 6.46; F3 6.30 7.91 7.69; F4 8.04 9.77 9.24; N5 8.93 7.05 8.63; H6 9.70 6.84 8.01; H7 8.33 6.23 8.69; H8 9.29 7.26 9.55"}, {"state": "GaF₃", "formula": "GaF₃", "bonded_neighbours_Å": {"Ga1": "F4 1.72, F2 1.72, F3 1.72"}, "bader_charges_e": {"Ga1": 2.07, "F4": -0.69}}, {"state": "the surface without its Ga atom and 3 F, with its other metal atoms free to change sites", "formula": "Ga₄₇O₅₆F₂₉", "other_starts_relaxed_by_dft_lie_higher_by_eV": [0.27, 0.5], "bonded_neighbours_Å": {"Ga124": "O112 1.88, O114 1.89, O102 1.91, O103 1.95, F127 1.94", "O114": "Ga116 1.81, Ga124 1.89, Ga99 1.94", "O102": "Ga81 1.82, Ga98 1.89, Ga124 1.91", "Ga116": "F130 1.72, F126 1.92, O114 1.81, O90 1.85", "F127": "Ga125 1.87, Ga124 1.94", "Ga97": "O85 1.89, O111 1.89, O101 1.93, O105 2.02, O73 2.20, F126 1.94", "Ga98": "O86 1.87, O112 1.88, O102 1.89, O107 1.96, O74 1.98", "Ga125": "F128 1.86, F127 1.87, F110 1.90, F109 1.90, O103 2.02, O104 2.03"}, "gap_eV": {"r²SCAN+rVV10": 3.37, "HSE06-D3(BJ)": 4.61}, "dipole_e_Å": -0.31}]}, "run_times": ["r²SCAN+rVV10 relaxation in our DFT code, with the learned potential PET-MAD choosing the steps, 10 runs (132 to 140 atoms): 33 to 365 s each on 16 vCPUs (AMD EPYC, Intel Xeon).", "r²SCAN+rVV10 single point in our DFT code, with a search for lower electronic states, 10 runs (132 to 140 atoms): 56 to 248 s each on 16 vCPUs (AMD EPYC, Intel Xeon).", "search for low forms with the learned potential PET-MAD and D3(BJ), 3 runs (132 to 140 atoms): 1,791 to 3,575 s each on 16 vCPUs (AMD EPYC, Intel Xeon).", "search for low forms with the learned potential PET-MAD and D3(BJ), 3 runs (132 to 136 atoms): 1,759 to 1,982 s each on 32 vCPUs (AMD EPYC, Intel Xeon).", "rev-vdW-DF2 single point in our DFT code, with a search for lower electronic states, 4 runs (132 to 140 atoms): 44 to 88 s each on 16 vCPUs (AMD EPYC).", "RPBE single point in our DFT code, with a search for lower electronic states, 4 runs (132 to 140 atoms): 32 to 61 s each on 16 vCPUs (AMD EPYC, Intel Xeon).", "HSE06-D3(BJ) single point in our DFT code, with a search for lower electronic states, 3 runs (132 to 136 atoms): 14 to 20 s each on one H200.", "ωB97M-V single point in our DFT code, with a search for lower electronic states, 3 runs (132 to 136 atoms): 28 to 46 s each on one H200.", "HSE06-D3(BJ) single point in our DFT code, with a search for lower electronic states (140 atoms): 408 s on 16 vCPUs (AMD EPYC).", "ωB97M-V single point in our DFT code, with a search for lower electronic states (140 atoms): 1,238 s on 16 vCPUs (Intel Xeon).", "search for a molecule's low forms with the learned potential OrbMol-v2, 3 runs (4 to 8 atoms): 16 to 22 s each on 8 vCPUs (AMD EPYC).", "r²SCAN+rVV10 relaxation of a molecule in our DFT code, with the learned potential OrbMol-v2 choosing the steps, 3 runs (4 to 8 atoms): 15 to 19 s each on 16 vCPUs (AMD EPYC).", "r²SCAN+rVV10 single point of a molecule in our DFT code, with a search for lower electronic states, 3 runs (4 to 8 atoms): 29 to 99 s each on 8 vCPUs (AMD EPYC, Intel Xeon).", "rev-vdW-DF2 single point of a molecule in our DFT code, with a search for lower electronic states, 3 runs (4 to 8 atoms): 20 to 91 s each on 8 vCPUs (AMD EPYC, Intel Xeon).", "RPBE single point of a molecule in our DFT code, with a search for lower electronic states, 3 runs (4 to 8 atoms): 10 to 36 s each on 8 vCPUs (AMD EPYC, Intel Xeon).", "HSE06-D3(BJ) single point of a molecule in our DFT code, with a search for lower electronic states, 2 runs (4 atoms): 23 s each on 8 vCPUs (AMD EPYC).", "ωB97M-V single point of a molecule in our DFT code, with a search for lower electronic states, 2 runs (4 atoms): 61 to 68 s each on 8 vCPUs (AMD EPYC).", "HSE06-D3(BJ) single point of a molecule in our DFT code, with a search for lower electronic states (8 atoms): 32 s on 16 vCPUs (Intel Xeon).", "ωB97M-V single point of a molecule in our DFT code, with a search for lower electronic states (8 atoms): 72 s on 16 vCPUs (AMD EPYC)."]}